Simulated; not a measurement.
{"formula": "SrLa2MgN", "space_group": "P4/mmm", "property": "orbital make-up of the electronic states", "method": {"name": "r²SCAN+rVV10, with Löwdin's projections of the states", "program": "our DFT code", "known_error": "In our tests on 61 crystals, our DFT code and VASP agreed within 0.05 eV on a centre and 1 point on a share nine times in ten, but another choice of orbitals often changes a share by 10 to 60% of itself, and typically moves a centre by 0.1 eV, or by 0.3 for an early metal's d and 0.7 for a metal's p."}, "notes": ["Our DFT code projects the states on free atoms' orbitals, made orthogonal by Löwdin's method, and our own script averages over energy, so counts and shares are approximate.", "A shell's centre is the mean energy of the middle 80% of its filled states, over all its element's atoms, and its marks are the means around their 10% and 90% points. Its count includes its share of the bonds, so a formally empty shell has one too.", "What a shell has below the lowest energy that is counted, as in the 2s bands of N, O and F, is left out, so its count can be short.", "Energies are from the Fermi level, and states are counted down to −12 eV. A shell may have gaps between its marks, so its centre is a mean and needn't be a level. Weight in a distant band can pull a mark far out, and the centre too.", "Densities of states are of both spins, and are converged to about 5%, except beside narrow peaks and in dips. Those at the Fermi level are averaged over about 0.1 eV, so beside a steep edge they take in its tail.", "The rest of the states lies in shells that aren't named, such as most elements' outer s, or in no orbital, as between the atoms. Most metals' empty p shells aren't projected on, so their neighbours' counts and shares take in part of that weight.", "The empty d shell of Sr is projected on for the shares, and not for the counts.", "The d shells of Sr and La are wide enough to take in part of the neighbours' states, so their weight in the filled states and at the Fermi level can be too high.", "The f shell of La is empty in the free atom, so its count is mixed in from other states, and its weight in the filled states and at the Fermi level depends much on the projection."], "values": {"filled_shells": {"La 5d": {"electrons_per_atom": 2.2, "centre_eV": -1.34, "lower_mark_eV": -3.3, "upper_mark_eV": -0.1}, "La 4f": {"electrons_per_atom": 0.2, "centre_eV": -1.69, "lower_mark_eV": -3.1, "upper_mark_eV": -0.2}, "N 2p": {"electrons_per_atom": 4.1, "centre_eV": -2.64, "lower_mark_eV": -3.5, "upper_mark_eV": -1.6}}, "states_at_the_fermi_level_per_eV_per_atom": 1.03, "mean_states_per_eV_per_atom_in_ranges_from_the_fermi_level": {"−1.5 to 0 eV": 0.67, "−0.3 to 0 eV": 0.94, "0 to 0.3 eV": 0.86, "0 to 1.5 eV": 0.75}, "shares_at_the_fermi_level_percent": {"La 5d": 60, "Sr 4d": 19, "La 4f": 3, "N 2p": 1, "the rest": 17}, "states_at_the_fermi_level_per_eV_per_atom_of_its_element": {"Sr 4d": 0.97, "La 5d": 1.55, "La 4f": 0.08, "N 2p": 0.05}}, "structure": {"cell": {"a": 5.12, "c": 5.424}, "sites": [["Sr", "1a", 0, 0, 0], ["La", "2e", 0, 0.5, 0.5], ["Mg", "1c", 0.5, 0.5, 0], ["N", "1b", 0, 0, 0.5]], "relaxed_in": "r²SCAN+rVV10", "starting_structure": "a calculated one from the Alexandria database"}, "ground_state": {"method": "r²SCAN+rVV10", "program": "our DFT code", "energy_above_hull_meV_per_atom": 91, "magnetic_order": "none"}, "notes_on_the_results": {"notes": ["Within 1.5 eV of the Fermi level the density of states, per eV and atom and averaged over about 0.1 eV, is highest (1.66) at the upper end of that range. Within 1.5 eV of the Fermi level it is lowest (0.30) at −1.30 eV."]}, "run_times": {"this_property": ["Our DFT code, r²SCAN+rVV10 single point with density of states, 2 runs (5 atoms, 7×7×7 k-mesh, 2,028-point k-mesh for the density of states): 56 s each on 4 vCPUs (Intel Xeon).", "Of these, the runs added for the analysis of the shells (methods run: r²SCAN+rVV10) used 3.7 vCPU-minutes.", "Of these, the runs added for the analysis of the Fermi level (methods run: r²SCAN+rVV10) used 3.7 vCPU-minutes.", "A calculation may also rest on runs that weren't added for it."]}}